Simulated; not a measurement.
{"formula": "Rb2P2S6", "space_group": "Immm", "property": "phonon spectrum", "method": {"name": "harmonic phonons by finite displacements in r²SCAN+rVV10", "program": "The DFT code for the forces and phonopy 4.13 for the interpolation, with our own scripts for the force constants and sums", "known_error": "In our tests of r²SCAN on insulators without moments, the highest optical frequency at Γ, without any longitudinal shift, was typically 1.3% from the measured one (91 crystals) and the entropy at 298 K 1.2% (62), with nine in ten within about 6 and 4%, but one soft polar mode was 30% too low."}, "notes": ["The force constants are from frozen waves at 5 distinct wavevectors, on a superlattice that is at least 13 Å across.", "The LO–TO splitting is from Born charges and ε∞ found by perturbation theory with r²SCAN.", "The optical frequencies at Γ are without the shift of the longitudinal modes.", "The sums over the modes are given whether or not the crystal survives to each temperature, and leave out anharmonicity and thermal expansion.", "An instability between the calculated wavevectors could be missed, as could a weak one to a uniform strain.", "The Debye temperature is that of a Debye spectrum with the same mean frequency, and can lie far from the usual one, which rests on the sound waves.", "The dispersion's lines are in the reciprocal axes of the conventional cell, and run from Γ up to the wave that doubles the primitive cell. A point with * is interpolated, which is least sure for the lowest branches, and can make a real mode imaginary. At ζ = 0 the longitudinal modes have their shift for that direction.", "Wavevectors q are in the reciprocal axes of the conventional cell.", "The remaining notes are on the crystal's structure and ground state.", "The gap in r²SCAN+rVV10 is typically 20 to 30% too narrow, by our tests."], "structure": {"cell": {"a": 6.932, "b": 8.335, "c": 9.225}, "sites": [["Rb", "4g", 0, 0.2632, 0], ["P", "4i", 0, 0, 0.34], ["S", "4h", 0, 0.1876, 0.5], ["S", "8m", 0.2445, 0, 0.2304]], "relaxed_in": "r²SCAN+rVV10", "starting_structure": "a calculated one from the Materials Project"}, "values": {"has_imaginary_modes": false, "highest_frequency_cm-1": 693, "optical_frequencies_at_gamma_cm-1": [47, 63, 64, 76, 76, 77, 85, 92, 94, 95, 116, 169, 183, 193, 197, 235, 252, 257, 309, 334, 388, 411, 525, 538, 604, 659, 665], "highest_longitudinal_frequency_at_gamma_cm-1": 693, "frequencies_at_zone_boundary_cm-1": {"q = (0, 1/2, 1/2)": [26, 33, 47, 54, 64, 70, 71, 77, 78, 84, 94, 94, 97, 130, 169, 178, 197, 198, 239, 253, 254, 308, 335, 393, 410, 518, 563, 608, 655, 661], "q = (0, 0, 1)": [31, 42, 56, 58, 59, 67, 73, 76, 80, 85, 87, 96, 106, 139, 172, 174, 197, 200, 237, 252, 254, 310, 335, 392, 410, 514, 560, 617, 645, 666], "q = (1/2, 1/2, 0)": [37, 45, 52, 64, 68, 80, 83, 83, 83, 83, 95, 96, 103, 132, 166, 178, 194, 204, 226, 251, 259, 303, 334, 384, 409, 517, 535, 604, 663, 678], "q = (1/2, 0, 1/2)": [41, 42, 56, 58, 71, 77, 78, 81, 81, 88, 95, 96, 103, 133, 162, 178, 194, 207, 229, 251, 258, 302, 334, 386, 409, 517, 542, 603, 670, 679]}, "dispersion_cm-1": {"(ζ, 0, 0)": {"ζ = 0": [0, 0, 0, 47, 63, 64, 76, 77, 77, 85, 92, 95, 106, 116, 169, 183, 193, 197, 235, 252, 258, 309, 334, 388, 411, 525, 538, 604, 665, 693], "ζ = 1/2*": [37, 42, 52, 66, 68, 75, 77, 80, 80, 84, 97, 99, 106, 133, 166, 178, 195, 203, 228, 251, 258, 304, 333, 383, 410, 517, 537, 606, 666, 682], "ζ = 1": [31, 42, 56, 58, 59, 67, 73, 76, 80, 85, 87, 96, 106, 139, 172, 174, 197, 200, 237, 252, 254, 310, 335, 392, 410, 514, 560, 617, 645, 666]}, "(0, ζ, 0)": {"ζ = 0": [0, 0, 0, 47, 63, 64, 76, 77, 85, 91, 92, 94, 95, 116, 169, 183, 195, 197, 235, 252, 257, 309, 334, 388, 411, 530, 538, 604, 659, 665], "ζ = 1/2*": [24, 31, 51, 52, 57, 68, 68, 77, 85, 86, 93, 94, 101, 129, 171, 178, 196, 198, 234, 252, 256, 309, 334, 392, 410, 522, 547, 608, 652, 661], "ζ = 1": [31, 42, 56, 58, 59, 67, 73, 76, 80, 85, 87, 96, 106, 139, 172, 174, 197, 200, 237, 252, 254, 310, 335, 392, 410, 514, 560, 617, 645, 666]}, "(0, 0, ζ)": {"ζ = 0": [0, 0, 0, 47, 63, 64, 76, 76, 77, 92, 94, 95, 96, 116, 169, 183, 193, 197, 237, 252, 257, 309, 334, 401, 411, 525, 587, 604, 659, 665], "ζ = 1/2*": [17, 33, 50, 53, 59, 64, 70, 74, 77, 91, 92, 93, 98, 129, 169, 178, 196, 199, 240, 252, 253, 307, 335, 396, 411, 520, 569, 615, 653, 668], "ζ = 1": [31, 42, 56, 58, 59, 67, 73, 76, 80, 85, 87, 96, 106, 139, 172, 174, 197, 200, 237, 252, 254, 310, 335, 392, 410, 514, 560, 617, 645, 666]}}, "density_of_states": {"bin_width_cm-1": 40, "percent_of_modes": [4, 21, 18, 3, 11, 5, 7, 3, 3, 3, 3, 0, 3, 4, 0, 3, 6, 0]}, "mean_frequency_cm-1": 233, "mean_frequency_by_element_cm-1": {"Rb": 69, "P": 403, "S": 231}, "debye_temperature_of_the_mean_frequency_K": 447, "widest_gap_cm-1": 103, "branch_groups": [{"branches": 13, "range_cm-1": [0, 106], "kinetic_energy_percent": {"S": 46, "Rb": 46}}, {"branches": 1, "range_cm-1": [116, 139], "kinetic_energy_percent": {"S": 98}}, {"branches": 2, "range_cm-1": [162, 183], "kinetic_energy_percent": {"S": 94}}, {"branches": 2, "range_cm-1": [193, 207], "kinetic_energy_percent": {"S": 83, "P": 17}}, {"branches": 1, "range_cm-1": [226, 240], "kinetic_energy_percent": {"S": 90}}, {"branches": 2, "range_cm-1": [250, 260], "kinetic_energy_percent": {"S": 78, "P": 22}}, {"branches": 1, "range_cm-1": [302, 310], "kinetic_energy_percent": {"S": 72, "P": 27}}, {"branches": 1, "range_cm-1": [333, 335], "kinetic_energy_percent": {"P": 53, "S": 47}}, {"branches": 1, "range_cm-1": [383, 401], "kinetic_energy_percent": {"S": 83, "P": 17}}, {"branches": 1, "range_cm-1": [409, 411], "kinetic_energy_percent": {"S": 96}}, {"branches": 2, "range_cm-1": [514, 587], "kinetic_energy_percent": {"P": 56, "S": 44}}, {"branches": 1, "range_cm-1": [602, 617], "kinetic_energy_percent": {"P": 60, "S": 40}}, {"branches": 2, "range_cm-1": [645, 693], "kinetic_energy_percent": {"P": 62, "S": 38}}], "zero_point_energy_meV_per_atom": 43.3, "vibrational_free_energy_meV_per_atom": {"50 K": 42, "100 K": 37, "200 K": 17, "298 K": -13, "600 K": -144, "1000 K": -376}, "vibrational_entropy_J_per_K_mol_atoms": {"50 K": 5.7, "100 K": 13.4, "200 K": 25.0, "298 K": 33.1, "600 K": 49.2, "1000 K": 61.6}, "isochoric_heat_capacity_J_per_K_mol_atoms": {"50 K": 8.5, "100 K": 13.9, "200 K": 19.2, "298 K": 21.6, "600 K": 23.9, "1000 K": 24.6}, "isochoric_specific_heat_at_298_K_J_per_g_K": 0.508, "mean_on_site_force_constant_N_per_m": {"Rb": 27, "P": 383, "S": 154}, "rms_displacement_along_one_axis_at_298_K_Å": {"Rb": 0.169, "P": 0.139, "S": 0.161}, "rms_displacement_along_one_axis_at_0_K_Å": {"Rb": 0.057, "P": 0.053, "S": 0.064}, "rms_displacement_by_axis_at_298_K_Å": {"Rb": {"a": 0.169, "b": 0.165, "c": 0.171}, "P": {"a": 0.135, "b": 0.152, "c": 0.127}, "S": {"a": 0.156, "b": 0.173, "c": 0.153}}}, "ground_state": {"method": "r²SCAN+rVV10", "program": "dft", "energy_above_hull_meV_per_atom": 0, "magnetic_order": "none"}, "notes_on_the_results": {"notes": ["The zone's boundary is listed only where a wave doubles the cell. The softest mode there has 45% of its kinetic energy on S, 42% on Rb and 13% on P, and moves the atoms mostly along a. S moves furthest."]}, "run_times": {"this_property": ["r²SCAN+rVV10 single point (10 atoms, 128 k-points): 19 s on 4 vCPUs (AMD EPYC).", "r²SCAN+rVV10 single point, 42 runs: from 9 s (10 atoms, 128 k-points) to 19 s (20 atoms, 64 k-points) on 16 vCPUs (AMD EPYC), summing to 11 min.", "r²SCAN DFPT permittivity and Born charges with their ground state (10 atoms, 72 k-points, further k-points of its own for the field's response): 19 s on 16 vCPUs (AMD EPYC).", "phonopy, phonon spectrum and thermal properties from given force constants (10 atoms): 4 s on 4 vCPUs (AMD EPYC).", "phonopy, phonon density of states from given force constants (10 atoms): 3 s on 4 vCPUs (AMD EPYC).", "phonopy, phonon dispersion from given force constants (10 atoms): 2 s on 4 vCPUs (AMD EPYC).", "Together these used 3.0 vCPU-hours."]}}